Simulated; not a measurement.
{"formula": "Ba2Mg(BO3)2", "space_group": "R-3m", "property": "shifts of the vibrations at Γ with pressure", "method": {"name": "harmonic modes at Γ, from force constants by perturbation theory in r²SCAN, in cells with 2% less and more volume, with the shape and atoms relaxed", "program": "The DFT code, with our own scripts for the modes and their slopes", "known_error": "In our tests on 14 insulators without moments, half of 62 measured slopes, all under 10 cm⁻¹ per GPa, were met within 0.4, and nine in ten within 1.1."}, "notes": ["A Grüneisen parameter is −d ln ν/d ln V, and a slope is that times the frequency over the bulk modulus, both at zero pressure and 0 K.", "In our tests, two codes' Grüneisen parameters differed by up to 0.15 for lines above 170 cm⁻¹, and mostly by up to 0.4 for those from 90 to 150, and none under 90 was compared. For a line near 90 cm⁻¹ that pressure softens fast, they were −5.9 and −4.4.", "Polar modes are taken at their transverse frequencies.", "The remaining notes are on the crystal's structure and ground state.", "The gap in r²SCAN is typically 20 to 30% too narrow, by our tests."], "structure": {"cell": {"a": 5.352, "c": 16.563}, "sites": [["Ba", "6c", 0, 0, 0.2238], ["Mg", "3a", 0, 0, 0], ["B", "6c", 0, 0, 0.4101], ["O", "18h", 0.1495, 0.8505, 0.5908]], "relaxed_in": "r²SCAN", "starting_structure": "a measured one from the Crystallography Open Database"}, "values": {"highest_mode_slope_cm-1_per_GPa": 5.4, "highest_mode_gruneisen_parameter": 0.39, "least_gruneisen_parameter_of_modes_from_50_cm-1": -0.1, "modes": [{"frequency_cm-1": 62, "symmetry": "Eg", "allowed_in": "Raman", "gruneisen_parameter": 6.6, "slope_cm-1_per_GPa": 4.6, "kinetic_energy_and_motion": "O 49%, Ba 46%"}, {"frequency_cm-1": 95, "symmetry": "A1g", "allowed_in": "Raman", "gruneisen_parameter": 2.8, "slope_cm-1_per_GPa": 3.0, "kinetic_energy_and_motion": "Ba 100%"}, {"frequency_cm-1": 126, "symmetry": "A2u", "allowed_in": "infrared", "gruneisen_parameter": 4.1, "slope_cm-1_per_GPa": 5.8, "kinetic_energy_and_motion": "O 54%, Ba 33%; shifts BO₃ groups"}, {"frequency_cm-1": 166, "symmetry": "Eg", "allowed_in": "Raman", "gruneisen_parameter": 1.4, "slope_cm-1_per_GPa": 2.6, "kinetic_energy_and_motion": "Ba 50%, O 48%"}, {"frequency_cm-1": 181, "symmetry": "Eu", "allowed_in": "infrared", "gruneisen_parameter": 2.05, "slope_cm-1_per_GPa": 4.2, "kinetic_energy_and_motion": "O 46%, Ba 32%"}, {"frequency_cm-1": 226, "symmetry": "A2g", "allowed_in": "neither Raman nor infrared", "gruneisen_parameter": 1.46, "slope_cm-1_per_GPa": 3.7, "kinetic_energy_and_motion": "O 100%; turns BO₃ groups"}, {"frequency_cm-1": 253, "symmetry": "Eg", "allowed_in": "Raman", "gruneisen_parameter": 1.87, "slope_cm-1_per_GPa": 5.3, "kinetic_energy_and_motion": "O 85%; shifts BO₃ groups"}, {"frequency_cm-1": 263, "symmetry": "Eu", "allowed_in": "infrared", "gruneisen_parameter": 1.03, "slope_cm-1_per_GPa": 3.0, "kinetic_energy_and_motion": "O 91%; turns BO₃ groups"}, {"frequency_cm-1": 267, "symmetry": "A1u", "allowed_in": "neither Raman nor infrared", "gruneisen_parameter": 1.48, "slope_cm-1_per_GPa": 4.5, "kinetic_energy_and_motion": "O 100%; turns BO₃ groups"}, {"frequency_cm-1": 302, "symmetry": "A1g", "allowed_in": "Raman", "gruneisen_parameter": 1.57, "slope_cm-1_per_GPa": 5.3, "kinetic_energy_and_motion": "O 81%, B 19%; shifts BO₃ groups"}, {"frequency_cm-1": 318, "symmetry": "Eu", "allowed_in": "infrared", "gruneisen_parameter": 1.95, "slope_cm-1_per_GPa": 7.0, "kinetic_energy_and_motion": "Mg 73%, O 25%; stretches Mg–O"}, {"frequency_cm-1": 337, "symmetry": "A2u", "allowed_in": "infrared", "gruneisen_parameter": 1.57, "slope_cm-1_per_GPa": 6.0, "kinetic_energy_and_motion": "Mg 91%; stretches Mg–O"}, {"frequency_cm-1": 584, "symmetry": "Eg", "allowed_in": "Raman", "gruneisen_parameter": 0.3, "slope_cm-1_per_GPa": 2.0, "kinetic_energy_and_motion": "O 93%; bends BO₃ groups"}, {"frequency_cm-1": 587, "symmetry": "Eu", "allowed_in": "infrared", "gruneisen_parameter": 0.4, "slope_cm-1_per_GPa": 2.7, "kinetic_energy_and_motion": "O 91%; bends BO₃ groups"}, {"frequency_cm-1": 748, "symmetry": "A2u", "allowed_in": "infrared", "gruneisen_parameter": -0.1, "slope_cm-1_per_GPa": -0.9, "kinetic_energy_and_motion": "B 83%, O 17%; bends BO₃ groups"}, {"frequency_cm-1": 787, "symmetry": "A1g", "allowed_in": "Raman", "gruneisen_parameter": 0.08, "slope_cm-1_per_GPa": 0.7, "kinetic_energy_and_motion": "B 80%, O 20%; bends BO₃ groups"}, {"frequency_cm-1": 925, "symmetry": "A2u", "allowed_in": "infrared", "gruneisen_parameter": 0.39, "slope_cm-1_per_GPa": 4.1, "kinetic_energy_and_motion": "O 100%; stretches B–O symmetrically"}, {"frequency_cm-1": 934, "symmetry": "A1g", "allowed_in": "Raman", "gruneisen_parameter": 0.4, "slope_cm-1_per_GPa": 4.2, "kinetic_energy_and_motion": "O 99%; stretches B–O symmetrically"}, {"frequency_cm-1": 1198, "symmetry": "Eg", "allowed_in": "Raman", "gruneisen_parameter": 0.36, "slope_cm-1_per_GPa": 4.9, "kinetic_energy_and_motion": "B 75%, O 25%; stretches B–O antisymmetrically"}, {"frequency_cm-1": 1228, "symmetry": "Eu", "allowed_in": "infrared", "gruneisen_parameter": 0.39, "slope_cm-1_per_GPa": 5.4, "kinetic_energy_and_motion": "B 76%, O 24%; stretches B–O antisymmetrically"}], "bulk_modulus_GPa": 89, "percent_change_of_axes_for_1_percent_of_volume": {"a": 0.17, "c": 0.67}}, "ground_state": {"method": "r²SCAN", "program": "dft", "energy_above_hull_meV_per_atom": 0, "magnetic_order": "none"}, "notes_on_the_results": {"notes": ["A separate calculation of its harmonic spectrum, by frozen waves, found no imaginary mode at its own wavevectors."]}, "run_times": {"this_property": ["r²SCAN relaxation in a fixed cell, 5 runs (11 atoms, 320 k-points): from 6 s (4 steps) to 12 s (5 steps) on 16 vCPUs (AMD EPYC), summing to 39 s.", "r²SCAN DFPT Γ-point phonons with their ground state, 3 runs (11 atoms, 108 k-points): 11 to 14 s each on 16 vCPUs (AMD EPYC), summing to 37 s.", "Together these used 20 vCPU-minutes."]}}